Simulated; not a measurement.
{"formula": "MnTaO4", "space_group": "P2/c", "property": "magnetic ground state among collinear orders", "method": {"name": "r²SCAN+U (U = 1.7 eV on Mn)", "program": "dft", "known_error": "On oxides and halides with a U in our tests, it told rightly whether a magnet has a net moment or is an antiferromagnet in 158 of 184, missed measured ordered moments by 0.3 μB on average, and gave an order to 10 of 11 that really have none. Its competing phases and elements may have used one too. Put on one zero, their energies agreed within 0.13 meV per atom in nine of ten, but about one magnetic run in fifty ended in another state."}, "notes": ["The moments are spins alone, and a site's is that within a sphere whose radius is about 0.4 of its atom's shortest bond.", "A label such as O1 counts that element's sites, in the structure's order.", "The values with spin–orbit coupling rest on a further run, with no atom moved and the spins started along c. All the others leave it out.", "In our tests on oxides, the gap in r²SCAN with a U missed measured ones by 0.5 eV on average, and was about as often too wide as too narrow."], "caution": "Some of these results are doubtful; see the notes after them.", "structure": {"cell": {"a": 4.653, "b": 5.695, "c": 4.977, "beta": 92.21}, "sites": [["Mn", "2e", 0, 0.1575, 0.25], ["Ta", "2f", 0.5, 0.6681, 0.25], ["O", "4g", 0.2277, 0.124, 0.5714], ["O", "4g", 0.2779, 0.3866, 0.072]], "relaxed_in": "r²SCAN+U (U = 1.7 eV on Mn)", "starting_structure": "a calculated one from the Alexandria database"}, "values": {"magnetic_order": "antiferromagnetic", "kind_of_order_is_decided_in_this_method": true, "net_moment_μB_per_formula_unit": 0.0, "site_moments_μB": {"Mn": [3.32, -3.32], "O1": [0.03, -0.03]}, "with_spin_orbit": {"sizes_of_spin_moments_μB": {"Mn": 3.32}}, "without_it_on_the_same_k_points": {"sizes_of_spin_moments_μB": {"Mn": 3.32}}, "list_of_orders": [{"order": "the ground state's order (spins opposed in all of the Mn–Mn pairs at 3.08 Å, all at 4.61 Å and all at 4.66 Å)", "energy_meV_per_magnetic_atom": -11.8}, {"order": "spins opposed in all of the Mn–Mn pairs at 3.08 Å, none at 4.61 Å and all at 4.66 Å", "energy_meV_per_magnetic_atom": -9.8}, {"order": "spins opposed in all of the Mn–Mn pairs at 3.08 Å, none at 4.61 Å and none at 4.66 Å", "energy_meV_per_magnetic_atom": -8.8}, {"order": "spins opposed in all of the Mn–Mn pairs at 3.08 Å, all at 4.61 Å and none at 4.66 Å", "energy_meV_per_magnetic_atom": -8.2}, {"order": "parallel spins", "energy_meV_per_magnetic_atom": 0}]}, "ground_state": {"method": "r²SCAN+U", "program": "dft", "energy_above_hull_meV_per_atom": 8}, "notes_on_the_results": {"notes": ["By their coarse meshes of k-points, the list's energies can be several meV off.", "The crystal lies 8 meV per atom above another structure of this formula, one from the Materials Project in space group P-1.", "Spins are opposed in all of the Mn–Mn pairs at 3.07 Å. The spins form alternating (1 0 −2) layers, 2.2 Å apart.", "This is the lowest state found from 12 collinear starts. The list's distances and energies, per Mn, are from rougher runs with fewer k-points, on the structure relaxed from parallel spins. With the two compared states relaxed and with the full k-points, this state lies 12.4 meV per Mn below parallel spins. The list leaves out further states, from −4.6 up.", "The electrons with a U may settle in several states, and this is the lowest that a search found in this cell."]}}